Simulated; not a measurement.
{"formula": "CdCr2Se3S", "space_group": "Imm2", "property": "Bader charges", "method": {"name": "r²SCAN, with Bader's analysis of the density", "program": "our DFT code", "known_error": "In our tests on over 100 crystals, our DFT code's and VASP's mean charges of an element differed by 0.01 e in the median, and by about 0.3 e at most, in perchlorates, where our DFT code's match a calculation with all the electrons."}, "notes": ["Sites are numbered by element in the order of the structure's list, and are given only where an element's atoms differ by 0.05 e or more.", "A Bader charge is not an oxidation state: in a salt it's usually smaller, and in an alloy it also counts how the atoms share the space.", "Our own script averages the atoms' charges, and gives any maximum of the density on a bond between two like atoms of a non-metal or metalloid to those atoms.", "The remaining notes are on the crystal's structure and ground state.", "r²SCAN can choose the wrong magnetic order, or give one to a crystal that really has none."], "caution": "The crystal's structure or ground state is in some doubt; see the notes after the results.", "structure": {"cell": {"a": 7.564, "b": 7.534, "c": 10.679}, "sites": [["Cd", "2a", 0, 0, 0], ["Cd", "2b", 0, 0.5, 0.2262], ["Cr", "4c", 0.2515, 0, 0.3526], ["Cr", "4d", 0, 0.2572, 0.6069], ["Se", "4c", 0.2183, 0, 0.5894], ["Se", "4d", 0, 0.2232, 0.3686], ["Se", "4d", 0, 0.2738, 0.8451], ["S", "4c", 0.2853, 0, 0.1248]], "relaxed_in": "r²SCAN", "starting_structure": "a calculated one from the Materials Project"}, "values": {"mean_charges_e": {"Cd": 0.85, "Cr": 1.32, "Se": -0.84, "S": -0.98}, "charges_of_unlike_sites_e": {"Cd1": 0.9, "Cd2": 0.8}, "mean_basin_volumes_Å3": {"Cd": 21.2, "Cr": 10.7, "Se": 28.1, "S": 25.2}}, "ground_state": {"method": "r²SCAN", "program": "our DFT code", "energy_above_hull_meV_per_atom": 8, "magnetic_order": "ferromagnetic"}, "notes_on_the_results": {"notes": ["The remaining notes are on the crystal's structure and ground state.", "Without a U, the gap in r²SCAN of a compound with moments on an open d shell can be several times too narrow."]}, "run_times": {"this_property": ["Our DFT code, r²SCAN single point with Bader charges (14 atoms, 128 k-points, spin-polarised): 56 s on 16 vCPUs (Intel Xeon)."]}}